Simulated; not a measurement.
{"formula": "V4SiC2", "space_group": "Cmcm", "property": "plasma frequency and Fermi velocity", "method": {"name": "r²SCAN", "program": "The DFT code and BoltzTraP2 26.3.1", "known_error": "In our tests on 28 metals, its plasma frequencies missed the measured ones by 13% in the median and were mostly too high, most of all in the magnets Fe and FeSn, at 1.7 and 2.6 times the measured."}, "notes": ["BoltzTraP2 interpolated the bands from 599 irreducible k-points. The sums over the Fermi surface are at 300 K, without spin–orbit coupling. The plasma frequency is Drude's, unscreened. All electrons are taken to have one mean free path λ, which isn't calculated. Correlations that make electrons heavier are left out."], "structure": {"cell": {"a": 3.036, "b": 9.735, "c": 10.282}, "sites": [["V", "4a", 0, 0, 0], ["V", "4c", 0, 0.4183, 0.25], ["V", "8f", 0, 0.2633, 0.6079], ["Si", "4c", 0, 0.108, 0.25], ["C", "8f", 0, 0.3642, 0.0609]], "relaxed_in": "r²SCAN", "starting_structure": "a calculated one from the Alexandria database"}, "values": {"plasma_frequency_eV": 2.57, "rms_fermi_velocity_1e5_m_per_s": 2.27, "resistivity_times_mean_free_path_1e-16_ohm_m2": 18.2, "lowest_plasma_frequency_eV": 2.47, "highest_plasma_frequency_eV": 2.69, "resistivity_times_mean_free_path_along_best_axis_1e-16_ohm_m2": 16.4, "resistivity_times_mean_free_path_along_worst_axis_1e-16_ohm_m2": 19.7}, "ground_state": {"method": "r²SCAN", "program": "dft", "energy_above_hull_meV_per_atom": 54, "magnetic_order": "none"}, "notes_on_the_results": {"notes": ["The plasma frequency is 2.69 eV along a, 2.55 along c and 2.47 along b, with a root mean square of 2.57.", "The resistivity times λ is 16.4 × 10⁻¹⁶ Ω m² along a, 18.7 along c and 19.7 along b, with a harmonic mean of 18.2."]}, "run_times": {"this_property": ["r²SCAN single point with band energies, 5 runs (14 atoms, 324 k-points): from 9 s (bands at 96 k-points) to 16 s (bands at 320 k-points) on 16 vCPUs (AMD EPYC), summing to 61 s.", "BoltzTraP2, band interpolation and Boltzmann transport, 3 runs (14 atoms): from 4 s (8 bands, 96 irreducible k-points) to 5 s (8 bands, 599 irreducible k-points) on 4 vCPUs (Intel Xeon), summing to 13 s.", "Together these used 17 vCPU-minutes."]}}